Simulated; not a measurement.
{"formula": "RbCdCl3", "space_group": "Pnma", "property": "point defect", "of": {"defect": "Rb vacancy"}, "method": {"name": "r²SCAN+rVV10 supercell at one k-point, searched from several starting structures in PBEsol, corrected for its size, and set against HSE06's band edges", "program": "VASP 6.6.1, with our DFT code for the band edges and the permittivity, and pydefect 0.10.1 for the correction", "known_error": "This sort of defect wasn't checked systematically, but donors' levels deeper than 0.1 eV were 0.4 eV from measured ones on average, and anion vacancies' 0.6 eV, and localised holes were up to 0.8 eV too deep; formation energies were 0.5 eV off for Schottky and Frenkel pairs, nearly all in halides, and a like calculation of neutral oxygen vacancies was 0.8 eV off."}, "notes": ["Charges from +3 to −1 were calculated, in a supercell of 60 atoms whose images lie 9.7 Å apart. There, at one mean-value k-point, away from Γ, VASP relaxed 15 defect structures with PBEsol, and then, with r²SCAN+rVV10, the best at each charge that the defect held. A relaxation stops, often at its first step in the second functional, once it is predicted to gain under 4 meV more in the first or 8 meV in the second, and that gain is counted. One that runs out of steps may have up to 50 meV left. The size correction (after Kumagai and Oba) uses a static permittivity of 5.5 to 7.6 by axis.", "The remaining notes are on the crystal's structure and ground state.", "The gap of a halide in r²SCAN+rVV10 is typically 25 to 35% too narrow, by our tests."], "caution": "Some of these results are doubtful; see the notes after them.", "structure": {"cell": {"a": 8.882, "b": 4.017, "c": 14.893}, "sites": [["Rb", "4c", 0.0745, 0.25, 0.1736], ["Cd", "4c", 0.334, 0.25, 0.9434], ["Cl", "4c", 0.2125, 0.25, 0.7909], ["Cl", "4c", 0.331, 0.25, 0.5043], ["Cl", "4c", 0.4737, 0.25, 0.1012]], "relaxed_in": "r²SCAN+rVV10", "starting_structure": "a measured one from the Crystallography Open Database"}, "values": {"host_band_gap_eV": 5.12, "stable_charges": [0, -1], "further_charges_may_be_stable": true, "transition_levels": [{"charges": "0/-1", "above_valence_band_eV": 1.61, "below_conduction_band_eV": 3.51, "kind": "hole localised at the defect"}], "formation_energy_with_fermi_level_at_valence_band_top_eV": {"+1": 1.59, "0": 1.55, "-1": 3.16}, "formation_energy_with_fermi_level_in_mid_gap_eV": 0.6, "growth_for_these_energies": {"favours_the_defect": "most", "chemical_potentials_from_elements_at_0_K_eV": {"Rb": -3.66}, "in_equilibrium_with": ["Cl₂ gas at 1000 K and 1 bar", "solid CdCl₂ from the Materials Project"]}, "opposite_growth": {"chemical_potentials_from_elements_at_0_K_eV": {"Rb": -2.36}, "in_equilibrium_with": ["elemental Cd", "solid Rb₄CdCl₆ from the Materials Project"], "adds_to_formation_energy_eV": 1.3}, "unpaired_electrons": {"0": 1, "-1": 0}, "capture_of_a_carrier": {"charge_before": 0, "captures": "electron", "zero_phonon_line_eV": 3.51, "relaxation_energy_eV": 1.61, "mean_phonon_energy_meV": 25, "huang_rhys_factor": 64.0, "classical_barrier_to_nonradiative_capture_eV": 0.56, "emission_peak_if_radiative_eV": 1.9, "emission_width_at_300_K_eV": 0.71}}, "ground_state": {"method": "r²SCAN+rVV10", "program": "our DFT code", "energy_above_hull_meV_per_atom": 0, "magnetic_order": "none"}, "notes_on_the_results": {"notes": ["Aligned by the mean electrostatic potential, HSE06's valence-band top lies 0.54 eV below r²SCAN+rVV10's, and its conduction-band bottom 0.26 eV above r²SCAN+rVV10's, whose gap is 4.31 eV with the supercell's settings. Unless it is said below, a deep level stays put while those edges move, so its depth changes by that edge's shift.", "At the level (0/−1) the hole is localised on a pair of Cl that were 3.98 Å apart. Its energy is taken from the orbital that it empties, in the distorted cell with that orbital filled, since r²SCAN would spread it out, and moves with the valence-band top from r²SCAN to HSE06. It isn't known whether the defect can turn positive, since no starting structure put a second hole into the first one's distortion.", "At a charge of −1, its 9 nearest Cl (at first 3.26 to 3.71 Å away) move about 0.05 Å outwards. At a charge of 0 the defect has the localised hole. It is shared by two Cl, which close from 3.98 to 2.76 Å and hold 49% and 46% of its orbital.", "At a charge of +1 it or the atoms near it can rearrange, but the best such structure that was found misses being stable by 0.04 eV where it comes nearest: one Cl atom nearby moves 1.9 Å towards the site, and then has 1 Cl at 2.00 Å.", "At a charge of 0 the defect can capture an electron from the conduction-band bottom, which frees 3.51 eV. The atoms then move, by 7.2 amu^½ Å in mass-weighted distance, and give 1.61 eV to phonons, so the emission peaks at 1.90 eV. Of that relaxation, 0.29 eV is the correction for the cell's size, mostly for the ions' polarisation beyond it. The motion and its forces are only those within the cell. By the forces that set off that motion, the phonons' mean energy is 25 meV, and so the Huang–Rhys factor is 64. That makes the band 0.47 eV wide at half its height in the cold, and 0.71 eV at 300 K. The two states' parabolas cross 0.56 eV up, which is the classical barrier to capture without light. Any error in HSE06's gap passes into these energies. Stiff modes rule the phonons' mean energy, so the Huang–Rhys factor is a lower bound. The electron is taken from its band's edge, though by this method it first traps itself in this crystal, by 0.42 eV, which would lower the zero-phonon line by as much. In our tests in GaN, this method's emission peaks were 0.15 to 0.9 eV too low.", "With the Fermi level at the valence-band top, Cd on Rb's site and a distant vacancy of Cd together cost 1.0 eV less, so there this vacancy may turn into such a pair. By this method a hole also traps itself in the perfect crystal, by 0.77 eV, so no more than the rest of its depth binds it to the defect.", "Cl₂ is taken as no richer than at 1000 K and 1 bar, and all else is at 0 K. With the Fermi level less than 1.96 eV below the conduction-band bottom its energy is below zero, so it would form until it had pushed the Fermi level back.", "Only the nearest neighbours are listed, so longer bonds may be left out. HSE06 often makes so wide a gap too narrow, by a few tenths of an eV or, in the widest, by over 2 eV, so levels may lie further from one edge or both than is given, and one just inside the true gap may be missed. The edges' error also passes into the formation energies of charged states, and of those with a shallow or localised carrier.", "The remaining notes are on the crystal's structure and ground state.", "Learned potentials relaxed some other structures of this formula and put them higher, and DFT didn't calculate them, so one may still be lower."]}, "run_times": {"this_property": ["Our DFT code, r²SCAN single point, 2 runs (20 atoms): 18 s (20 k-points) and 30 s (84 k-points) on 4 vCPUs (AMD EPYC).", "Our DFT code, r²SCAN single point with band energies, 2 runs (20 atoms, 20 k-points): 10 s (bands at 22 k-points) and 18 s (bands at 61 k-points) on 16 vCPUs (AMD EPYC).", "Our DFT code, HSE06 single point with band energies (20 atoms, 18 k-points, bands at 2 k-points): 2.5 min on 16 vCPUs (AMD EPYC).", "Our DFT code, r²SCAN single point with band energies (20 atoms, 32 k-points, bands at 4 k-points): 23 s on 4 vCPUs (AMD EPYC).", "Our DFT code, r²SCAN DFPT Γ-point phonons, permittivity and Born charges with their ground state (20 atoms, 20 k-points, further k-points of its own for the field's response): 61 s on 16 vCPUs (AMD EPYC).", "pydefect, finite-size charge corrections, 23 runs: 2 to 3 s each on 4 vCPUs, summing to 54 s.", "Its runs, timed or not, include those on the perfect crystal, and any on an element, but not those behind its hull of competing phases."]}}